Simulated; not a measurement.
{"formula": "MgZn7O8", "space_group": "P3m1", "property": "orbital make-up of the electronic states", "method": {"name": "r²SCAN, with Löwdin's projections of the states", "program": "our DFT code", "known_error": "In our tests on 61 crystals, our DFT code and VASP agreed within 0.05 eV on a centre and 1 point on a share nine times in ten, but another choice of orbitals often changes a share by 10 to 60% of itself, and typically moves a centre by 0.1 eV, or by 0.3 for an early metal's d and 0.7 for a metal's p."}, "notes": ["Our DFT code projects the states on free atoms' orbitals, made orthogonal by Löwdin's method, and our own script averages over energy, so counts and shares are approximate.", "A shell's centre is the mean energy of the middle 80% of its filled states, over all its element's atoms, and its marks are the means around their 10% and 90% points. Its count includes its share of the bonds, so a formally empty shell has one too.", "What a shell has below the lowest energy that is counted, as in the 2s bands of N, O and F, is left out, so its count can be short.", "In our tests against measurement (in arXiv:1505.05245 and arXiv:2007.11150), r²SCAN put the d states of Zn and Cd 1.6 to 3.2 eV too high.", "Energies are from the valence-band top, and states are counted down to −12 eV, or −17 for Zn 3d. A shell may have gaps between its marks, so its centre is a mean and needn't be a level. Weight in a distant band can pull a mark far out, and the centre too.", "The shares of the highest filled and the lowest empty state are means over any states that are degenerate with them. Those within 0.3 eV can differ, since a flatter band nearby can outweigh that state.", "The remaining notes are on the crystal's structure and ground state.", "The gap of an oxide of Zn, Cd, In or tetravalent Sn in r²SCAN is often half the real one."], "caution": "Some of these results are doubtful; see the notes after them.", "values": {"filled_shells": {"Zn 3d": {"electrons_per_atom": 9.9, "centre_eV": -4.51, "lower_mark_eV": -5.6, "upper_mark_eV": -2.2}, "O 2p": {"electrons_per_atom": 5.4, "centre_eV": -2.93, "lower_mark_eV": -5.7, "upper_mark_eV": -0.7}}, "shares_within_0.3_eV_of_the_valence_band_top_percent": {"O 2p": 75, "Zn 3d": 24, "the rest": 2}, "shares_within_0.3_eV_of_the_conduction_band_bottom_percent": {"O 2p": 8, "Zn 3d": 1, "the rest": 92}, "shares_of_the_highest_filled_state_percent": {"O 2p": 75, "Zn 3d": 24, "the rest": 1}, "shares_of_the_lowest_empty_state_percent": {"O 2p": 1, "the rest": 99}}, "structure": {"cell": {"a": 6.479, "c": 5.198}, "sites": [["Mg", "1a", 0, 0, 0], ["Zn", "1b", "1/3", "2/3", 0.4987], ["Zn", "3d", 0.5007, 0.4993, 0.9979], ["Zn", "3d", 0.8332, 0.1668, 0.5005], ["O", "1a", 0, 0, 0.3794], ["O", "1b", "1/3", "2/3", 0.8801], ["O", "3d", 0.5001, 0.4999, 0.3797], ["O", "3d", 0.8342, 0.1658, 0.881]], "relaxed_in": "r²SCAN", "starting_structure": "a calculated one from the Materials Project"}, "ground_state": {"method": "r²SCAN", "program": "our DFT code", "energy_above_hull_meV_per_atom": 12, "magnetic_order": "none"}, "notes_on_the_results": {"notes": ["The rest of the states lies in shells that aren't named, such as most elements' outer s, or in no orbital, as between the atoms. At the conduction-band bottom it is so large that the named shells are a poor description. Most metals' empty p shells aren't projected on, so their neighbours' counts and shares take in part of that weight."]}, "run_times": {"this_property": ["Our DFT code, r²SCAN single point with density of states (16 atoms, 5×5×5 k-mesh, 1,100-point k-mesh for the density of states): 28 s on 16 vCPUs (Intel Xeon)."]}}